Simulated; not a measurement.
{"formula": "Ge3AsP2", "space_group": "C2/m", "property": "relaxed structure and formation energy", "method": {"name": "r²SCAN+rVV10", "program": "dft", "known_error": "On layered crystals in our tests, it missed measured formation enthalpies by 0.08 eV per atom and volumes by 1.9% on average. Its competing phases and elements may have used any of our builds. Put on one zero, their energies agreed within 0.13 meV per atom in nine of ten, but about one magnetic run in fifty ended in another state."}, "notes": ["The hull is built from a list of measured and predicted phases of these elements, in the same method. Most of those were relaxed by a learned potential and then loosely by DFT, which in a few left the potential's cell as it was.", "A label such as Ge1 counts that element's sites, in the structure's order.", "Our list of phases has no other structure of this formula, so none was compared."], "caution": "Some of these results are doubtful; see the notes after them.", "values": {"formation_energy_eV_per_atom": -0.031, "energy_above_hull_meV_per_atom": 1, "cohesive_energy_eV_per_atom": 3.75, "band_gap_eV": 0.73, "gap_is_direct": false, "least_direct_gap_eV": 0.87, "density_g_per_cm3": 4.41, "volume_Å3_per_atom": 22.24, "magnetic_order": "none", "dimensions_of_bonding": 2, "is_polar": false, "nearest_neighbours_Å": {"Ge–P": 2.34, "Ge–As": 2.44}, "neighbours": {"Ge1": "2 P at 2.37 Å, 1 Ge at 2.45 Å and 1 As at 2.49 Å [GeP₂As, with angles of 102 and 115°]", "Ge2": "3 P (1 at 2.34 and 2 at 2.35 Å) and 1 Ge at 2.45 Å [GeP₃, with angles of 103 and 109°]", "Ge3": "1 P at 2.34 Å, 2 As at 2.44 Å and 1 Ge at 2.45 Å [GePAs₂, with angles of 98 and 110°]", "As": "3 Ge (2 at 2.44 and 1 at 2.49 Å)", "P1": "3 Ge (1 at 2.34 and 2 at 2.35 Å)", "P2": "3 Ge (1 at 2.34 and 2 at 2.37 Å)"}, "lowest_mixture_of_other_formulas": [{"formula": "GeP", "space_group": "C2/m", "share_of_atoms": 0.667, "formation_energy_eV_per_atom": -0.021, "structure_is_from": "the Materials Project"}, {"formula": "GeAs", "space_group": "C2/m", "share_of_atoms": 0.333, "formation_energy_eV_per_atom": -0.056, "structure_is_from": "the Materials Project"}], "energy_above_that_mixture_meV_per_atom": 1}, "structure": {"cell": {"a": 15.792, "b": 3.677, "c": 9.457, "beta": 103.54}, "sites": [["Ge", "4i", 0.0686, 0, 0.0932], ["Ge", "4i", 0.2584, 0, 0.7122], ["Ge", "4i", 0.3699, 0, 0.5701], ["As", "4i", 0.032, 0, 0.3353], ["P", "4i", 0.3371, 0, 0.3158], ["P", "4i", 0.346, 0, 0.9484]], "relaxed_in": "r²SCAN+rVV10", "before_relaxation": {"source": "a calculated one, made by putting other elements into a structure from the Materials Project or the Crystallography Open Database and relaxing it with the learned potential PET-OMat", "space_group": "C2/m", "cell": {"a": 17.883, "b": 3.712, "c": 10.426, "beta": 112.6}, "sites": [["Ge", "4i", 0.0666, 0, 0.0978], ["Ge", "4i", 0.2673, 0, 0.6993], ["Ge", "4i", 0.3647, 0, 0.582], ["As", "4i", 0.0401, 0, 0.3177], ["P", "4i", 0.322, 0, 0.3381], ["P", "4i", 0.3582, 0, 0.9341]]}}, "notes_on_the_results": {"notes": ["DFT reaches this structure both by itself and after a learned potential has taken the relaxation's first steps. No distortion of lower symmetry was looked for, except any that an order of spins or orbitals brings, so the crystal may be unstable against one.", "Through its 1 As and 2 P, Ge1 shares corners with 6 Ge (Ge–P/As–Ge 94 to 102°). Through its 3 P, Ge2 shares corners with 6 Ge (Ge–P–Ge 94 to 103°). Through its 2 As and 1 P, Ge3 shares corners with 6 Ge (Ge–P/As–Ge 94 to 98°).", "The strongest bonds, judged by their lengths, form layers, and the shortest contact between those is As–As at 3.49 Å.", "The formation energy is relative to diamond Ge, grey As and black P (measured enthalpies usually start from red P or else from white P, which lies higher).", "No moments survive from a start with parallel spins.", "The band gap is indirect, from the zone-boundary point k = (1, 0, −0.5) to a point near k = (1, 0.47, −0.5). The least direct gap lies at a point near k = (0.96, 0, −0.36). Here k is in the reciprocal axes of the conventional cell.", "At its size, the gap in r²SCAN+rVV10 is typically 20 to 40% too narrow, by our tests, and can be under half the real one."]}, "run_times": {"relaxation_and_ground_state": ["The learned potential PET-MAD, first guess at the structure, which DFT may not use (12 atoms): 9 s on 4 vCPUs (Intel Xeon).", "r²SCAN+rVV10 single point (12 atoms, 60 k-points, spin-polarised): 8 s on 16 vCPUs (AMD EPYC).", "r²SCAN+rVV10 single point (12 atoms, 36 k-points, spin-polarised): 19 s on 4 vCPUs (AMD EPYC).", "r²SCAN+rVV10 relaxation, 4 runs (12 atoms): from 10 s (24 k-points, 8 steps) to 15 s (150 k-points, 6 steps) on 16 vCPUs (AMD EPYC), summing to 49 s.", "r²SCAN+rVV10 relaxation (12 atoms, 24 k-points, 5 steps): 11 s on 4 vCPUs (AMD EPYC).", "r²SCAN+rVV10 single point with band energies, 5 runs (12 atoms, 108 k-points): from 5 s (bands at 10 k-points) to 11 s (bands at 138 k-points) on 16 vCPUs (AMD EPYC), summing to 36 s.", "Together these used 27 vCPU-minutes."]}}